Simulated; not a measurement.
{"formula": "Zn5Ga", "space_group": "P4/mmm", "property": "optical response and colour of a metal", "method": {"name": "r²SCAN", "program": "dft", "known_error": "In our tests on 21 metals, its reflectance near 633 nm missed the measured one by 4 percentage points in the median, but by 19 to 28 in copper, TiN and AuAl₂, and in an earlier test by 38 in VN."}, "notes": ["The spectrum is that of independent particles, without local fields or spin–orbit coupling. The free electrons' damping isn't calculated, but taken as 0.1 eV. The transitions between bands are smeared by 0.1 eV, and their lifetimes, which would smooth peaks and dips, are left out.", "A reflectance is a flat surface's at normal incidence, and the colour is that of its mirror reflection in daylight. They and ε are means over polarisations. The film is free-standing and has that mean ε, and the sunlight is AM1.5G. The sphere is far smaller than the wavelength, and a value for a range is a mean over photon energy. The dip is the lowest clear local minimum from 390 to 750 nm, and its place is only rough.", "The lowest plasmon is taken as the first energy at which ε₁ rises through zero with an ε₂ under 2, or under 5 if that zero is sharp. The strongest peak of energy loss can lie far higher. Over 8 eV ε₁ often grazes zero, so the plasmon can be many eV wide, and another zero could have counted. Its energy hasn't been tested against measurement."], "values": {"unscreened_plasma_energy_of_free_electrons_eV": 10.37, "least_unscreened_plasma_energy_over_polarisations_eV": 9.35, "polarisation_of_plasmon_and_onset": "across c", "lowest_plasmon_eV": 12.67, "interband_onset_eV": null, "reflectance_percent": {"450 nm": 83, "550 nm": 85, "633 nm": 87, "650 nm": 88}, "permittivity_at_633_nm": {"ε1": -34, "ε2": 17}, "dip_in_reflectance": {"wavelength_nm": 460, "reflectance_percent": 83}, "interband_ε2": {"0.5 eV": 246, "0.75 eV": 97, "1 eV": 42, "1.25 eV": 20, "1.5 eV": 12, "2 eV": 15, "3 eV": 9.2, "5 eV": 1.5}, "plasmonic_quality_−ε1/ε2_at_633_nm": 2.1, "colour_CIELAB": {"L*": 94, "a*": 0, "b*": 2, "C*": 2}, "sunlight_absorbed_by_an_opaque_piece_percent": 10, "daylight_through_a_10_nm_film_percent": 15, "width_of_hyperbolic_range_eV": 0.0, "absorption_of_a_small_sphere_in_water_um2_per_um3": {"400 to 700 nm": 5.2, "700 to 1350 nm": 0.52}, "mean_interband_ε2_from_800_to_2500_nm": 72}, "structure": {"cell": {"a": 2.762, "c": 11.675}, "sites": [["Zn", "1a", 0, 0, 0], ["Zn", "2g", 0, 0, 0.3202], ["Zn", "2h", 0.5, 0.5, 0.1596], ["Ga", "1d", 0.5, 0.5, 0.5]], "relaxed_in": "r²SCAN", "starting_structure": "a calculated one from the Alexandria database"}, "ground_state": {"method": "r²SCAN", "program": "dft", "energy_above_hull_meV_per_atom": 51, "magnetic_order": "none"}, "notes_on_the_results": {"notes": ["The free electrons' plasma energy is 10.37 eV (10.8 across c and 9.3 along c). The plasmon is given for light polarised across c, where the crystal conducts best. With the transitions between bands, the lowest plasmon lies at 12.67 eV, where that polarisation's ε₁ rises through zero and ε₂, with the free electrons' part, is 0.64.", "Up to 8 eV, the mean ε₂ of the transitions between bands has a local peak of 15 at 2.0 eV. For light polarised across c, the ε₂ of the transitions between bands is already over 1 at 0.3 eV, the lowest energy that is looked at, so no onset is given. A clear window, in which it stays under 1 just above the plasmon, is looked for only where the plasmon lies under 5 eV.", "The absorption of a small sphere of it in water has no strong, clear peak between 0.5 and 5 eV, but rises to 47 μm² per μm³ by 5 eV. The sphere's plasmon needs ε₁ near −3.5 and a small ε₂."]}, "run_times": {"this_property": ["r²SCAN single point with independent-particle optics (6 atoms, 676 k-points, 338-point k-mesh for the optics, 66 bands, k·p interpolation between the k-points): 69 s on 4 vCPUs (AMD EPYC)."]}}